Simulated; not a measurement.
{"formula": "Gd2SiO5", "space_group": "C2/c", "property": "phonon spectrum", "method": {"name": "harmonic phonons by finite displacements in r²SCAN", "program": "The DFT code for the forces and phonopy 4.13 for the interpolation, with our own scripts for the force constants and sums", "known_error": "In our tests of r²SCAN on magnetic insulators, mostly with a U, the highest optical frequency at Γ, without any longitudinal shift, was typically 1% from the measured one and at worst 35% (17 crystals), and the entropy, which lacks the spins' part, up to 22% too low (4)."}, "notes": ["The force constants are from frozen waves at 6 distinct wavevectors, on a superlattice that is at least 13 Å across.", "The LO–TO splitting is from Born charges and ε∞ found by perturbation theory with PBEsol, on the crystal as relaxed in PBEsol, so the longitudinal modes and the highest frequency are less sure than the rest.", "The optical frequencies at Γ are without the shift of the longitudinal modes.", "The sums over the modes are given whether or not the crystal survives to each temperature, and leave out anharmonicity, thermal expansion and the spins' part.", "An instability between the calculated wavevectors could be missed, as could a weak one to a uniform strain.", "The Debye temperature is that of a Debye spectrum with the same mean frequency, and can lie far from the usual one, which rests on the sound waves.", "The dispersion's lines are in the reciprocal axes of the conventional cell, and run from Γ up to the wave that doubles the primitive cell. A point with * is interpolated, which is least sure for the lowest branches, and can make a real mode imaginary. At ζ = 0 the longitudinal modes have their shift for that direction. Only the lowest and the highest modes are listed, and … stands for the rest.", "Wavevectors q are in the reciprocal axes of the conventional cell.", "The remaining notes are on the crystal's structure and ground state.", "The gap in r²SCAN is typically 20 to 30% too narrow, by our tests.", "r²SCAN can choose the wrong magnetic order, or give one to a crystal that really has none."], "values": {"has_imaginary_modes": false, "highest_frequency_cm-1": 1039, "optical_frequencies_at_gamma_cm-1": [38, 67, 73, 82, 82, 84, 86, 97, 115, 117, 119, 119, 125, 138, 140, 142, 145, 151, 152, 156, 173, 175, 176, 186, 191, 194, 194, 201, 203, 211, 211, 217, 223, 231, 234, 246, 254, 264, 277, 279, 280, 289, 290, 293, 305, 315, 333, 333, 345, 357, 361, 364, 379, 388, 392, 398, 403, 408, 417, 430, 447, 485, 486, 495, 504, 507, 512, 523, 523, 533, 533, 544, 546, 551, 559, 567, 570, 861, 864, 866, 871, 875, 878, 886, 888, 893, 904, 922, 947, 948, 953, 961, 982], "highest_longitudinal_frequency_at_gamma_cm-1": 1034, "frequencies_at_zone_boundary_cm-1": {"q = (1, 0, 1/2)": [36, 36, 61, 61, 66, 66, 82, 82, 96, 96, 104, 104, 114, 114, 119, 119, 130, 130, 144, 144, 152, 152, 163, 163, 176, 176, 186, 186, 200, 200, 206, 206, 215, 215, 226, 226, 231, 231, 242, 242, 268, 268, 281, 281, 290, 290, 308, 308, 316, 316, 345, 345, 373, 373, 387, 387, 390, 390, 393, 393, 407, 407, 435, 435, 490, 490, 506, 506, 513, 513, 529, 529, 534, 534, 549, 549, 563, 563, 577, 577, 864, 864, 871, 871, 875, 875, 886, 886, 900, 900, 933, 933, 946, 946, 1012, 1012], "q = (1, 0, 0)": [47, 49, 52, 62, 70, 73, 79, 82, 86, 94, 102, 106, 107, 121, 121, 125, 127, 129, 141, 143, 156, 157, 159, 171, 177, 179, 180, 191, 193, 198, 207, 210, 216, 222, 223, 223, 226, 227, 234, 251, 266, 269, 270, 276, 284, 295, 309, 313, 318, 340, 348, 348, 359, 375, 376, 377, 386, 395, 397, 402, 404, 417, 426, 442, 484, 490, 502, 509, 520, 521, 521, 525, 532, 542, 542, 548, 563, 564, 571, 580, 866, 866, 869, 871, 875, 882, 886, 890, 901, 915, 920, 929, 944, 951, 980, 1039], "q = (0, 0, 1/2)": [47, 47, 56, 56, 61, 61, 79, 79, 93, 93, 101, 101, 110, 110, 126, 126, 134, 134, 143, 143, 155, 155, 161, 161, 176, 176, 177, 177, 196, 196, 204, 204, 218, 218, 224, 224, 232, 232, 258, 258, 272, 272, 275, 275, 293, 293, 310, 310, 335, 335, 340, 340, 367, 367, 379, 379, 396, 396, 404, 404, 409, 409, 454, 454, 481, 481, 502, 502, 515, 515, 521, 521, 533, 533, 557, 557, 558, 558, 565, 565, 866, 866, 873, 873, 879, 879, 887, 887, 909, 909, 945, 945, 949, 949, 982, 982], "q = (1/2, 1/2, 0)": [50, 65, 68, 75, 82, 88, 90, 92, 101, 103, 106, 111, 112, 114, 116, 126, 132, 136, 144, 146, 154, 155, 161, 166, 179, 184, 184, 189, 190, 198, 201, 201, 209, 219, 219, 225, 230, 231, 234, 244, 275, 282, 290, 290, 295, 298, 304, 315, 315, 340, 348, 360, 370, 374, 376, 377, 391, 392, 397, 399, 406, 417, 424, 427, 488, 492, 500, 500, 508, 513, 515, 523, 527, 532, 534, 556, 557, 565, 577, 577, 864, 868, 870, 872, 872, 887, 888, 892, 895, 907, 934, 948, 965, 970, 978, 984], "q = (1/2, 1/2, 1/2)": [61, 69, 74, 78, 79, 83, 87, 94, 96, 98, 102, 113, 113, 115, 118, 130, 137, 140, 142, 146, 151, 154, 159, 161, 174, 176, 185, 190, 196, 197, 199, 206, 207, 217, 219, 221, 234, 238, 239, 242, 281, 282, 282, 288, 292, 301, 307, 313, 327, 339, 354, 354, 358, 374, 377, 383, 391, 391, 400, 403, 404, 409, 421, 435, 486, 491, 499, 502, 507, 515, 519, 522, 525, 532, 546, 547, 565, 565, 568, 577, 866, 869, 870, 872, 873, 880, 891, 891, 897, 915, 934, 946, 952, 968, 979, 989]}, "dispersion_cm-1": {"(ζ, 0, 0)": {"ζ = 0": [0, 0, 0, 39, 67, 73, 82, 82, 85, 86, 97, 115, 117, 119, 120, 125, 138, "…", 947, 948, 953, 982, 1032], "ζ = 1/2*": [37, 41, 44, 58, 61, 74, 75, 81, 82, 94, 101, 104, 113, 116, 124, "…", 945, 945, 952, 979, 1036], "ζ = 1": [47, 49, 52, 62, 70, 73, 79, 81, 86, 94, 102, 106, 107, 121, 121, "…", 929, 944, 951, 980, 1039]}, "(0, ζ, 0)": {"ζ = 0": [0, 0, 0, 38, 67, 73, 82, 82, 84, 86, 97, 115, 117, 119, 119, 125, 138, "…", 948, 949, 961, 970, 982], "ζ = 1/2*": [46, 62, 69, 79, 83, 89, 91, 92, 98, 99, 102, 109, 111, 114, 124, "…", 942, 959, 968, 978, 989], "ζ = 1": [47, 49, 52, 62, 70, 73, 79, 81, 86, 94, 102, 106, 107, 121, 121, "…", 929, 944, 951, 980, 1039]}, "(0, 0, ζ)": {"ζ = 0": [0, 0, 0, 39, 67, 73, 82, 82, 85, 86, 97, 115, 117, 119, 119, 125, 138, "…", 947, 948, 953, 976, 982], "ζ = 1/4*": [27, 30, 44, 50, 63, 76, 76, 78, 83, 90, 100, 105, 113, 119, 123, "…", 947, 948, 951, 979, 983], "ζ = 1/2": [47, 47, 56, 56, 61, 61, 79, 79, 93, 93, 101, 101, 110, 110, 126, 126, 134, 134, 143, 143, 155, 155, 161, 161, 176, 176, 177, 177, 196, 196, "…", 887, 887, 909, 909, 945, 945, 949, 949, 982, 982]}}, "density_of_states": {"bin_width_cm-1": 100, "percent_of_modes": [10, 21, 17, 14, 8, 14, 0, 0, 9, 7, 1]}, "mean_frequency_cm-1": 390, "mean_frequency_by_element_cm-1": {"Gd": 137, "Si": 591, "O": 452}, "debye_temperature_of_the_mean_frequency_K": 749, "widest_gap_cm-1": 266, "branch_groups": [{"branches": 64, "range_cm-1": [0, 462], "kinetic_energy_percent": {"O": 56, "Gd": 37}}, {"branches": 16, "range_cm-1": [481, 595], "kinetic_energy_percent": {"O": 82, "Si": 17}}, {"branches": 16, "range_cm-1": [861, 1039], "kinetic_energy_percent": {"O": 69, "Si": 31}}], "zero_point_energy_meV_per_atom": 72.6, "vibrational_free_energy_meV_per_atom": {"50 K": 72, "100 K": 70, "200 K": 60, "298 K": 43, "600 K": -45, "1000 K": -216}, "vibrational_entropy_J_per_K_mol_atoms": {"50 K": 1.7, "100 K": 5.7, "200 K": 13.6, "298 K": 20.3, "600 K": 34.7, "1000 K": 46.7}, "isochoric_heat_capacity_J_per_K_mol_atoms": {"50 K": 3.5, "100 K": 8.3, "200 K": 14.8, "298 K": 18.3, "600 K": 22.6, "1000 K": 24.0}, "isochoric_specific_heat_at_298_K_J_per_g_K": 0.347, "mean_on_site_force_constant_N_per_m": {"Gd": 228, "Si": 733, "O": 251}, "rms_displacement_along_one_axis_at_298_K_Å": {"Gd": 0.072, "Si": 0.067, "O": 0.092}, "rms_displacement_along_one_axis_at_0_K_Å": {"Gd": 0.032, "Si": 0.04, "O": 0.058}, "rms_displacement_by_axis_at_298_K_Å": {"Gd": {"a": 0.073, "b": 0.077, "c": 0.068}, "Si": {"a": 0.066, "b": 0.067, "c": 0.073}, "O": {"a": 0.094, "b": 0.094, "c": 0.095}}}, "structure": {"cell": {"a": 14.57, "b": 6.811, "c": 10.578, "beta": 122.15}, "sites": [["Gd", "8f", 0.0369, 0.246, 0.4641], ["Gd", "8f", 0.1422, 0.1253, 0.8338], ["Si", "8f", 0.1806, 0.4102, 0.3089], ["O", "8f", 0.0181, 0.0947, 0.8978], ["O", "8f", 0.0909, 0.4966, 0.6465], ["O", "8f", 0.1186, 0.2138, 0.3174], ["O", "8f", 0.1987, 0.4367, 0.9388], ["O", "8f", 0.2049, 0.1433, 0.6729]], "relaxed_in": "r²SCAN", "starting_structure": "a calculated one from the Open Quantum Materials Database"}, "ground_state": {"method": "r²SCAN", "program": "dft", "energy_above_hull_meV_per_atom": 0, "magnetic_order": "antiferromagnetic"}, "notes_on_the_results": {"notes": ["The zone's boundary is listed only where a wave doubles the cell. The softest mode there has 78% of its kinetic energy on Gd and 17% on O. O moves furthest.", "The forces are those of its calculated antiferromagnetic order at 0 K."]}, "run_times": {"this_property": ["r²SCAN single point, 217 runs (spin-polarised): from 34 s (32 atoms, 32 k-points) to 2.5 min (64 atoms, 16 k-points) on 16 vCPUs (AMD EPYC), summing to 5.0 h.", "PBEsol single point (32 atoms, 24 k-points, spin-polarised): 46 s on 4 vCPUs (AMD EPYC).", "PBEsol single point (32 atoms, 100 k-points, spin-polarised): 49 s on 16 vCPUs (AMD EPYC).", "PBEsol relaxation (32 atoms, 24 k-points, spin-polarised, 6 steps): 27 s on 16 vCPUs (AMD EPYC).", "PBEsol single point with band energies, 2 runs (32 atoms, 100 k-points, spin-polarised): 57 s (bands at 11 k-points) and 1.8 min (bands at 65 k-points) on 16 vCPUs (AMD EPYC).", "PBEsol DFPT permittivity and Born charges with their ground state (32 atoms, 30 k-points, spin-polarised): 12 min on 16 vCPUs (AMD EPYC).", "phonopy, phonon spectrum and thermal properties from given force constants (32 atoms): 44 s on 4 vCPUs (Intel Xeon).", "phonopy, phonon density of states from given force constants (32 atoms): 16 s on 4 vCPUs (Intel Xeon).", "phonopy, phonon dispersion from given force constants (32 atoms): 2 s on 4 vCPUs (Intel Xeon).", "Together these used 84 vCPU-hours."]}}